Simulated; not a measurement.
{"formula": "DyCrB4", "space_group": "Pbam", "property": "band gap", "method": {"name": "HSE06, without phonons or spin–orbit coupling", "program": "our DFT code", "known_error": "In our tests HSE06 closed several narrow gaps, of up to 0.3 eV, and an optical one of 0.75 eV. A zero can also be false where the real crystal has a lower symmetry."}, "notes": ["The remaining notes are on the crystal's structure and ground state.", "Dy is calculated as trivalent, with its 4f electrons held in the core, so their moment and levels are left out. Its PAW file is pslibrary's, regenerated with an added f projector that was set by agreement with VASP.", "r²SCAN can give a metal moments that are too large, or that the real one lacks, and can choose the wrong order."], "values": {"band_gap_eV": 0.0}, "structure": {"cell": {"a": 5.935, "b": 11.476, "c": 3.453}, "sites": [["Dy", "4g", 0.1239, 0.1513, 0], ["Cr", "4g", 0.1262, 0.4173, 0], ["B", "4h", 0.0251, 0.6911, 0.5], ["B", "4h", 0.1132, 0.5465, 0.5], ["B", "4h", 0.1375, 0.9678, 0.5], ["B", "4h", 0.2178, 0.8154, 0.5]], "relaxed_in": "r²SCAN", "starting_structure": "a calculated one from the Materials Project"}, "ground_state": {"method": "r²SCAN", "program": "our DFT code", "energy_above_hull_meV_per_atom": 0, "band_gap_eV": 0.0, "magnetic_order_without_4f_moments": "antiferromagnetic"}, "notes_on_the_results": {"notes": ["The valence and conduction bands overlap, by at least 0.35 eV."]}, "run_times": {"this_property": ["Our DFT code, HSE06 single point with band energies (24 atoms, 64 k-points, bands at 4 k-points, spin-polarised): 13 min on 16 vCPUs (AMD EPYC).", "Our DFT code, HSE06 single point (24 atoms, 64 k-points, spin-polarised): 6.0 min on 16 vCPUs (AMD EPYC).", "Together these used 5.1 vCPU-hours."]}}